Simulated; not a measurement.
{"material": "Ga0.75Sc0.25N with Gd on 4.17% of the cation sites, stress-free", "series": ["Wurtzites with 2 Gd on cation sites, in a cell of 48 formula units, stress-free: the host changes", "Ga0.75Sc0.25N with 2 X on cation sites, in a cell of 48 formula units, stress-free: the element X changes", "Ga0.75Sc0.25N with n Gd on cation sites, in a cell of 48 formula units, stress-free: the number n changes"], "method": "Plane-wave PAW DFT in our DFT code, with static nuclei, in a neutral periodic cell of 48 formula units, Ga34Sc12Gd2N48. Structures were searched with the learned potential PET-MAD, which also proposed the steps, and relaxed on r²SCAN+rVV10's forces at the k-point (¼, ¼, ¼). Values in r²SCAN, PBEsol and LDA are each relaxed again in that functional, on its own lattice, and HSE06's are single points on the r²SCAN+rVV10 structures. Energies, gaps and charges are taken on four k-points that include Γ, after a search for lower electronic states, which also tries spin in the main method, and in the others if the gap is narrow. A gap is between the last filled and the first empty level there, a defect's included. The smooth cutoff is centred at 570 eV, or 510 eV in HSE06. The cell's size and c/a are free, and it keeps its hexagonal shape. The cations are in one fixed quasi-random arrangement. The 4f shell of Gd is held in the core. Coordinations are Hoppe's effective ones, with their weighted bond lengths. The dopants' and vacancies' sites aren't searched again in the reversed state, so it can differ in energy. Uniform reversal is a climbing elastic band on which the columns of atoms along c are held in step. The atoms are otherwise free. A barrier is its top over the starting state. That top wasn't tested for a second unstable direction, so a lower way may lie beside it. The polarisation is half the charge that a reversal moves along c, by Berry phases. Those phases, and the images' and the reversed state's energies, are at (¼, ¼, ¼). The steepest slope is the field along c at which the band's own path would run downhill throughout. Nothing is relaxed in a field, so it only estimates the intrinsic coercive field. Real films switch by nuclei and moving walls, at lower fields. The free path holds no atoms, and its barrier depends on the cell's size. It was searched with PET-MAD, on which its way between the saddles rests. The other methods have only the saddle that is highest in the main one.", "known_errors": ["The checks against measurements give mean differences, for r²SCAN+rVV10 unless another method is named. Our marks were set beforehand. A value's is in brackets, and changes between compositions or stresses have to be within 50% of their size, with 80% going the right way.", "The polarisation, against the remanent one of AlScN, AlBN, AlYN, AlGdN, GaScN and ZnMgO films: 7% off on 15 values (mark 10%); the changes are 37% off; 6 of 6 go the right way. This met our marks.", "The steepest slope of a uniform reversal's energy against its polarisation, in stress-free cells, against alloy films' coercive fields: 4.0 times as large on 9 values (mark 50%). This missed our marks. In clamped AlScN it's 6 times. Films switch by nuclei and moving walls.", "That slope's relative changes, against those of coercive fields: the changes are 39% off; 12 of 14 go the right way. This met our marks.", "Barriers have no measured values. Other dopants weren't checked, nor the effects of vacancies.", "VASP's r²SCAN+rVV10 differs by 1% on 6 barriers (of 228 meV per formula unit on average).", "In undoped crystals, on 24 barriers (of 409 meV per formula unit on average), the differences from the RPA are 3% for r²SCAN+rVV10, 4% for r²SCAN, 8% for PBEsol, 4% for LDA and 2% for HSE06.", "The free path is searched twice, the second time harder, and the lower sound one is kept. ", "Our DFT code warns that the Berry phases' mesh is coarse, but 2×2×4 k-points changed 7 polarisations by 0.2% at most.", "Another quasi-random arrangement of the dopants changed 12 uniform barriers by 4% on average, and 19 meV per formula unit at most."], "starting_state": {"r²SCAN+rVV10": {"a_A": 3.297, "c_A": 5.207, "c_over_a": 1.579, "mean_u": 0.3855, "least_and_most_buckling_of_a_column_A": [0.37, 0.68], "volume_per_cation_site_A3": 24.51, "by_element": {"Ga": {"coordination": 4.0, "bond_A": 1.958, "bader_charge_e": 1.64}, "Sc": {"coordination": 4.0, "bond_A": 2.081, "bader_charge_e": 1.89}, "Gd": {"coordination": 4.0, "bond_A": 2.234, "bader_charge_e": 1.89}, "N": {"coordination": 3.8, "bond_A": 1.987, "bader_charge_e": -1.72}}}, "gap_eV": {"r²SCAN+rVV10": 2.77, "HSE06": 3.59}}, "uniform_reversal": {"by the layered hexagonal structure": {"motion": "Each buckled layer flattens, and buckles the other way.", "barrier_meV_per_formula_unit": {"r²SCAN+rVV10": 249.8, "r²SCAN": 260.1, "PBEsol": 227.1, "LDA": 230.5, "HSE06": 257.3}, "polarisation_uC_per_cm2": {"r²SCAN+rVV10": 117.6, "r²SCAN": 117.5, "PBEsol": 117.6, "LDA": 119.6}, "steepest_slope_as_a_field_there_and_back_MV_per_cm": {"r²SCAN+rVV10": [23.9, 23.7], "r²SCAN": [24.9, 24.8], "PBEsol": [21.7, 21.8], "LDA": [22.3, 22.2]}, "reversed_state's_energy_meV_per_formula_unit": {"r²SCAN+rVV10": 5.0, "r²SCAN": 4.6, "PBEsol": 4.0, "LDA": 4.7}, "r²SCAN+rVV10": {"anions'_mean_travel_against_the_cations_A": 1.198, "effective_charge_of_an_anion_over_that_travel_e": -3.0, "images": {"charge_switched_uC_per_cm2": [0.0, 6.6, 16.0, 29.8, 50.7, 80.9, 118.4, 155.8, 185.4, 206.1, 219.7, 228.9, 235.1], "energy_meV_per_formula_unit": [0.0, 10.7, 42.6, 92.4, 155.5, 219.7, 249.5, 219.9, 157.2, 95.2, 46.5, 15.4, 5.0], "largest_force_left_eV_per_A": 0.08}}, "top": {"r²SCAN+rVV10": {"a_A": 3.444, "c_A": 4.602, "c_over_a": 1.336, "mean_u": 0.5011, "least_and_most_buckling_of_a_column_A": [-0.01, 0.0], "volume_per_cation_site_A3": 23.64, "by_element": {"Ga": {"coordination": 3.9, "bond_A": 1.989, "bader_charge_e": 1.67}, "Sc": {"coordination": 4.6, "bond_A": 2.123, "bader_charge_e": 1.9}, "Gd": {"coordination": 4.8, "bond_A": 2.258, "bader_charge_e": 1.9}, "N": {"coordination": 4.0, "bond_A": 2.026, "bader_charge_e": -1.73}}}, "gap_eV": {"r²SCAN+rVV10": 1.83, "HSE06": 2.59}}}}, "lowest_free_path_found": {"search": "PET-MAD relaxed 10 paths, towards 1 reversed state. The one that was kept, by its r²SCAN+rVV10 top, began as the route by the layered hexagonal structure, taken by single columns. It has 20 high summits in PET-MAD, of which r²SCAN+rVV10 refined 2.", "barrier_meV_per_formula_unit": {"r²SCAN+rVV10": 87.4, "r²SCAN": 82.9, "PBEsol": 80.5, "LDA": 85.9, "HSE06": 80.0}, "r²SCAN+rVV10": {"barrier_eV_per_cell": 4.2, "barrier_over_the_lowest_uniform_one": 0.35, "columns_at_the_top": {"under a fifth of the way": 7, "on their way": 1, "over four fifths of the way": 16}}, "top": {"r²SCAN+rVV10": {"a_A": 3.318, "c_A": 5.236, "c_over_a": 1.578, "mean_u": 0.5437, "least_and_most_buckling_of_a_column_A": [-0.68, 0.67], "volume_per_cation_site_A3": 24.97, "by_element": {"Ga": {"coordination": 3.9, "bond_A": 1.954, "bader_charge_e": 1.64}, "Sc": {"coordination": 4.0, "bond_A": 2.082, "bader_charge_e": 1.9}, "Gd": {"coordination": 4.0, "bond_A": 2.234, "bader_charge_e": 1.91}, "N": {"coordination": 3.8, "bond_A": 1.984, "bader_charge_e": -1.72}}}, "gap_eV": {"r²SCAN+rVV10": 2.39, "HSE06": 3.18}}}, "changes": {"from": "GaN with Sc on 25% of the cation sites, stress-free", "the barrier to uniform reversal by the layered hexagonal structure, in meV per formula unit": {"r²SCAN+rVV10": -18.4, "r²SCAN": -18.7, "PBEsol": -21.2, "LDA": -21.6, "HSE06": -18.8, "methods_agree_on_the_sign": "yes"}, "the barrier on the lowest free path found, in meV per formula unit": {"r²SCAN+rVV10": -8.0, "r²SCAN": -7.8, "PBEsol": -8.2, "LDA": -8.5, "HSE06": -8.1, "methods_agree_on_the_sign": "yes"}, "the polarisation that reverses by the layered hexagonal structure, in μC/cm²": {"r²SCAN+rVV10": -3.8, "r²SCAN": -3.6, "PBEsol": -3.9, "LDA": -4.1, "methods_agree_on_the_sign": "yes"}}, "r²SCAN+rVV10_structure_at_the_top_by_the_layered_hexagonal_structure": {"cell_A": [[10.333, 0.0, 0.0], [0.0, 11.932, 0.0], [0.0, 0.0, 9.204]], "fractional_positions": {"Ga": "0.9978 0.0037 0.9705; 0.1607 0.2514 0.9667; 0.0023 0.1624 0.2245; 0.1697 0.4050 0.2208; 0.9972 0.9985 0.4713; 0.1600 0.2482 0.4746; 0.9971 0.1610 0.7179; 0.1625 0.4174 0.7198; 0.0009 0.4969 0.9756; 0.1661 0.9253 0.2192; 0.9984 0.4955 0.4674; 0.1673 0.7545 0.4744; 0.0007 0.6708 0.7201; 0.1640 0.9206 0.7206; 0.3326 0.1707 0.2203; 0.4970 0.4114 0.2236; 0.5060 0.2479 0.4752; 0.3322 0.4979 0.9692; 0.5028 0.7470 0.9683; 0.5005 0.9215 0.2185; 0.5031 0.7539 0.4727; 0.5018 0.9175 0.7233; 0.8371 0.2454 0.9753; 0.6664 0.1615 0.2205; 0.6689 0.9978 0.4715; 0.8317 0.2408 0.4681; 0.6694 0.1566 0.7243; 0.6640 0.5062 0.9789; 0.8335 0.7503 0.9691; 0.8341 0.9246 0.2235; 0.6660 0.5014 0.4643; 0.8315 0.7549 0.4744; 0.6709 0.6773 0.7183; 0.8366 0.9176 0.7198", "Sc": "0.1639 0.7557 0.9625; 0.3308 0.0021 0.9709; 0.5053 0.2527 0.9745; 0.3346 0.0003 0.4694; 0.3301 0.1732 0.7201; 0.5037 0.4192 0.7204; 0.3374 0.6682 0.2195; 0.3283 0.4926 0.4682; 0.3368 0.6677 0.7180; 0.6722 0.9940 0.9715; 0.8299 0.4053 0.2222; 0.6621 0.6732 0.2248", "Gd": "0.0004 0.6678 0.2266; 0.8335 0.4148 0.7216", "N": "0.0000 0.0008 0.2225; 0.1671 0.2434 0.2218; 0.0000 0.1620 0.4674; 0.1538 0.4088 0.4714; 0.0011 0.9998 0.7200; 0.1489 0.2547 0.7208; 0.9993 0.1675 0.9758; 0.1669 0.4163 0.9704; 0.0088 0.4809 0.2206; 0.1790 0.7671 0.2140; 0.0014 0.6662 0.4824; 0.1579 0.9153 0.4706; 0.0144 0.5111 0.7230; 0.1624 0.7581 0.7252; 0.9910 0.6618 0.9645; 0.1569 0.9267 0.9704; 0.3345 0.0071 0.2225; 0.5002 0.2468 0.2215; 0.3333 0.1771 0.4779; 0.5094 0.4108 0.4745; 0.3336 0.9963 0.7201; 0.5147 0.2441 0.7284; 0.3251 0.1757 0.9638; 0.5000 0.4256 0.9700; 0.3315 0.4878 0.2265; 0.4978 0.7633 0.2238; 0.3332 0.6728 0.4716; 0.5092 0.9155 0.4706; 0.3252 0.4940 0.7126; 0.5100 0.7575 0.7184; 0.3398 0.6615 0.9682; 0.4984 0.9067 0.9721; 0.6663 0.9998 0.2204; 0.8337 0.2339 0.2296; 0.6648 0.1611 0.4672; 0.8302 0.4142 0.4637; 0.6676 0.9952 0.7237; 0.8321 0.2272 0.7150; 0.6786 0.1667 0.9782; 0.8313 0.4132 0.9810; 0.6545 0.4963 0.2206; 0.8236 0.7684 0.2291; 0.6671 0.6672 0.4697; 0.8332 0.9196 0.4768; 0.6590 0.5213 0.7236; 0.8361 0.7542 0.7148; 0.6696 0.6703 0.9744; 0.8451 0.9111 0.9675"}}, "run_times": ["one route's r²SCAN+rVV10 relaxations and elastic bands in our DFT code, with starts and steps from PET-MAD (96 atoms): 868 s on 8 vCPUs (AMD EPYC).", "a search for paths with PET-MAD, and its r²SCAN+rVV10 saddles in our DFT code, 2 runs (96 atoms): 3,048 to 6,635 s each on 16 vCPUs (AMD EPYC).", "r²SCAN+rVV10 single points in our DFT code, with a search for lower electronic states and Bader charges (96 atoms): 675 s on 16 vCPUs (AMD EPYC).", "the phases, bands and saddle relaxed again in r²SCAN, in our DFT code, with steps from PET-MAD (96 atoms): 1,976 s on 8 vCPUs (AMD EPYC).", "r²SCAN single points in our DFT code, with a search for lower electronic states (96 atoms): 292 s on 16 vCPUs (AMD EPYC).", "the phases, bands and saddle relaxed again in PBEsol, in our DFT code, with steps from PET-MAD (96 atoms): 556 s on 8 vCPUs (AMD EPYC).", "PBEsol single points in our DFT code, with a search for lower electronic states (96 atoms): 177 s on 16 vCPUs (AMD EPYC).", "the phases, bands and saddle relaxed again in LDA, in our DFT code, with steps from PET-MAD (96 atoms): 481 s on 8 vCPUs (AMD EPYC).", "LDA single points in our DFT code, with a search for lower electronic states (96 atoms): 141 s on 16 vCPUs (AMD EPYC).", "HSE06 single points in our DFT code, with a search for lower electronic states (96 atoms): 44 s on one H200.", "r²SCAN+rVV10 single points in our DFT code, with a search for lower electronic states and Berry phases (96 atoms): 428 s on 16 vCPUs (AMD EPYC).", "r²SCAN single points in our DFT code, with a search for lower electronic states and Berry phases (96 atoms): 293 s on 16 vCPUs (AMD EPYC).", "PBEsol single points in our DFT code, with a search for lower electronic states and Berry phases (96 atoms): 303 s on 16 vCPUs (AMD EPYC).", "LDA single points in our DFT code, with a search for lower electronic states and Berry phases (96 atoms): 227 s on 16 vCPUs (AMD EPYC)."]}